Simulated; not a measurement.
{"title": "Electromigration: the electrons' wind on Lu as it jumps into a vacancy of Al2Lu", "method": "Plane-wave PAW DFT, at 570 eV with a Fermi–Dirac smearing of 0.1 eV and no spin–orbit coupling, in a cell of 96 sites at the cold lattice. r²SCAN relaxed this named jump's ends, from shaken starts, and its path, by a nudged elastic band of five images that also tried three routes to the side, and searched its start and top for lower electronic states. Other routes through the crystal weren't searched here. On a spline through that band, and with no further relaxation, 11 images (half of them by symmetry) gave self-consistent Hamiltonians on 4×4×4 k-points, which the program projected on s, p and d orbitals on 2×2×2. The highest energy is that of a parabola through the top three. The wind is from our own script, and not from that program. It sets each Hamiltonian into the infinite crystal, solves for the scattered waves at the Fermi level (broadened by 0.06 eV) to all orders, fills them as a current would with one relaxation time for all, and sums their work on the atom and its yielding neighbours. Between images it interpolates the Hamiltonians by a cubic, and takes more points of that wherever the force peaks. PBEsol, RPBE and LAK take the same path, scaled to each one's own volume of the crystal, and start from the same spin state. This is a jump in the bulk, whereas atoms in a thin line mostly move along its boundaries and faces. LAK's energies aren't given.", "our tests": "From cells of 64 sites to ones of 108 or 125, r²SCAN's K changed by 1 to 11% for the own atoms of Al, Cu and Mo, by 9 µΩ·cm (over half of a value near zero) for Rh's, and by 40% for Ni in NiAl. From about 100 sites to twice as many, it changed by 7% for that jump and by 4% for one of Al in CuAl2. Twice as many images changed it by 2% or less for Mn in Cu and Nb in Al3Nb, by 3 and 12 µΩ·cm (17% and nearly all, of values near zero) for Ir in IrAl and Rh in RhSi, and by 6 to 48% for Co in Cu, Rh, Ir, W and Co2Si, whose electronic state seems to switch on the way. A band of 11 images changed it by at most 5% in five crooked jumps, and twice the broadening raised Mo's by 11%. On unrelaxed jumps in PBEsol, a rough second route through the program's own linear response gave the force at the top within about 15% in Cu and Al and 35% in Mo. The single relaxation time is untested, and matters most where electrons and holes nearly cancel.", "lab check": "This method missed its lab check. Against 14 firmly measured effective charges times resistivities, nearly all in noble or simple metals, the main method had the wrong sign in 1 (sodium, whose cold cell distorted), and erred by a factor of 1.7 on average, with a wrong sign counted as tenfold. Against 14 less certain ones it had the wrong sign in 4, and the factor was 3.3. In transition metals its sign was wrong in 3 of 4. Most measurements include the direct force, and laboratories differ severalfold. We found none for Ru, Mo, Rh, Ir, W or a compound.", "host": {"formula": "Al2Lu", "structure": "C15", "space group": "Fd-3m (227)", "a, b and c in r²SCAN, Å": [7.704, 7.704, 7.704]}, "jump": {"sites": "from the Lu site to another", "length, Å": 3.34, "in units of a, b and c": [0.25, 0.25, 0.25], "its path, in r²SCAN": "With its copies this jump leads through the whole crystal."}, "result": {"about": "K is the current's work over the whole jump, divided by the jump's length, the charge e and the current density. It's negative where the atom is pushed along the electrons' flow, towards the anode, and K over the metal's resistivity is the wind's part of this jump's effective charge Z*. The field's direct force isn't in it. An element's measured Z* combines all the jumps that carry it through the crystal, and a solute's also has the flow of vacancies around it.", "the wind's coefficient K, in µΩ·cm, for a current along the jump": {"r²SCAN": -290, "PBEsol": -285, "RPBE": -284, "LAK": -284}, "K with the Fermi level 0.05 eV lower and higher, in r²SCAN": [-271, -306], "direction": "As calculated, with the current along the jump, the wind pushes it along the electrons' flow in each method, and their range is 2% of their mean. K's real sign may be the opposite, since this method often had the wrong sign against the few, uncertain measurements in transition metals.", "the size of its mean force at 10 MA/cm², in r²SCAN, eV/µm": 0.29, "the highest energy over the start, with no current, eV": {"r²SCAN": 0.92, "PBEsol": 0.89, "RPBE": 0.79}, "rates": {"about": "The common logarithm of (kT/h) exp(−E/kT), per second, for this jump once the vacancy is there, with the highest energy as E. The prefactor is assumed, so it may be a power of ten or two off. In our tests, larger cells changed such barriers by up to 7%, or by up to about 2.5 powers of ten at 105 °C.", "105 °C": {"r²SCAN": 0.6, "PBEsol": 1.0, "RPBE": 2.4}, "400 °C": {"r²SCAN": 6.3, "PBEsol": 6.5, "RPBE": 7.2}}}, "along the path, in r²SCAN": {"the atom's progress along the jump at each image, Å": [0.18, 0.45, 0.74, 1.04, 1.35, 1.67, 1.98, 2.3, 2.6, 2.89, 3.16], "energy at each image, eV": [0.0, 0.11, 0.36, 0.65, 0.85, 0.92, 0.85, 0.65, 0.36, 0.11, 0.0], "K in each stretch between images, µΩ·cm": [-255, -367, -417, -348, -229, -228, -348, -417, -367, -255], "its nearest atoms in r²SCAN, Å": {"at the start": ["6 Al at 3.14", "3 Al at 3.22", "3 Al at 3.32", "2 Lu at 3.38", "1 Lu at 3.39"], "at the top": ["6 Al at 2.91"]}, "the whole defect's resistivity, µΩ·cm per at.%": {"by our script, with Ziman's formula, along the jump": {"at the start": 29.9, "at the middle image": 44.4}, "at the start, as a mean over directions": {"by that formula": 30.0, "by the program's own solver, in r²SCAN": 29.0}}}, "series": ["The electrons' wind on the host atoms in conductors for wiring"], "structures, in r²SCAN": {"crystal": {"primitive vectors, Å": [[0.0, 3.8518, 3.8518], [3.8518, 0.0, 3.8518], [3.8518, 3.8518, 0.0]], "atoms, Å": ["Lu 3.8518 3.8518 3.8518", "Lu 5.7778 5.7778 5.7778", "Al 0.963 0.963 0.963", "Al 2.8889 0.963 2.8889", "Al 2.8889 2.8889 0.963", "Al 0.963 2.8889 2.8889"], "supercell, in primitive vectors": [[1, 1, 1], [-1, 3, -1], [-1, -1, 3]]}, "the jump's two sites, Å": [[3.8518, 3.8518, 3.8518], [5.7778, 5.7778, 5.7778]], "the atom and its nearest at the start, from its first site": ["Lu 0.101 0.102 0.102", "Al -1.003 0.937 2.916", "Al -1.003 2.916 0.937", "Al 2.916 -1.003 0.936", "Al 0.937 -1.003 2.916", "Al 2.917 0.936 -1.003", "Al 0.936 2.917 -1.005", "Al -2.88 0.965 0.964", "Al 0.965 0.964 -2.879", "Al 0.965 -2.879 0.963", "Al -2.868 -0.948 -0.948", "Al -0.948 -2.868 -0.949", "Al -0.949 -0.948 -2.868", "Lu -1.911 -1.912 1.928", "Lu -1.911 1.929 -1.913", "Lu 1.93 -1.913 -1.913", "Al 0.937 0.937 4.857", "Al 4.856 0.937 0.936", "Al 0.937 4.857 0.936"], "the atom and its nearest at the top, from its first site": ["Lu 0.963 0.963 0.963", "Al -1.093 3.018 0.963", "Al 3.019 -1.092 0.962", "Al -1.093 0.963 3.019", "Al 3.019 0.962 -1.093", "Al 0.962 3.019 -1.094", "Al 0.964 -1.093 3.02", "Al -2.871 0.972 0.973", "Al 0.973 0.973 -2.871", "Al 0.953 0.953 4.797", "Al 4.797 0.954 0.953", "Al 0.953 4.797 0.952", "Al 0.973 -2.871 0.973", "Lu 3.755 0.067 3.756", "Lu 3.755 3.756 0.067", "Lu -1.829 -1.831 1.859", "Lu -1.829 1.859 -1.83", "Lu 0.065 3.757 3.758", "Lu 1.861 -1.831 -1.832"]}, "run_times": ["r²SCAN relaxation of the perfect crystal (6 atoms): 14 s on 8 vCPUs (AMD EPYC).", "r²SCAN relaxations and nudged elastic band in the DFT code (95 atoms): 3,447 s on 16 vCPUs (Intel Xeon 6975P-C).", "r²SCAN single points along a jump, with their models in local orbitals, in the DFT code (95 atoms): 2,218 s on 16 vCPUs (Intel Xeon).", "PBEsol stresses of the perfect crystal, for its volume, in the DFT code (6 atoms): 21 s on 8 vCPUs (AMD EPYC).", "PBEsol single points along a jump, with their models in local orbitals, in the DFT code (95 atoms): 1,134 s on 16 vCPUs (AMD EPYC).", "RPBE stresses of the perfect crystal, for its volume, in the DFT code (6 atoms): 22 s on 8 vCPUs (AMD EPYC).", "RPBE single points along a jump, with their models in local orbitals, in the DFT code (95 atoms): 1,567 s on 16 vCPUs (Intel Xeon 6975P-C).", "LAK stresses of the perfect crystal, for its volume, in the DFT code (6 atoms): 20 s on 8 vCPUs (Intel Xeon).", "LAK single points along a jump, with their models in local orbitals, in the DFT code (95 atoms): 1,639 s on 16 vCPUs (Intel Xeon 6975P-C).", "r²SCAN residual resistivity in the DFT code (95 atoms): 218 s on 16 vCPUs (Intel Xeon 6975P-C)."]}